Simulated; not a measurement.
{"step": "SiH2Cl2* → SiHCl2* + H*", "face": "Mo₅Si₃(110)", "about": "Part of a network of reactions for the thermal atomic layer deposition of Mo5Si3 on itself. The slab was cut from the crystal at rev-vdW-DF2's lattice (a = 9.661, c = 4.905 Å), and is 6.8 Å thick, with its lowest 39% of atoms held and Si outermost. In rev-vdW-DF2 it had the lowest surface energy of 18 endings of 3 low-index faces that aren't polar, each in its smallest cell, at chemical potentials midway between those of the film's equilibria with its two neighbouring solids. In rev-vdW-DF2's tests of this slab with Cl, CO and an adatom, a finer k-mesh than the energies' moved an energy of adsorption by up to 0.01 eV (0.7%), a wider cell (where the site was the same) by 0.010 eV (0.5%), and more held layers by 0.11 eV (5.8%), where the percentages are of those energies' mean size.", "method": "Plane-wave PAW DFT in our DFT code. rev-vdW-DF2 made the structures and vibrations, from starts that learned potentials proposed, and r²SCAN+rVV10, optB88-vdW and RPBE are single points on those structures. optB88-vdW is close kin to rev-vdW-DF2, so their agreement shows little, and RPBE has no dispersion, so it binds large fragments too weakly. A star marks what is adsorbed. Each fragment is alone in its cell on a clean face, where a film that grows is crowded and rough. Energies are electronic, with no zero-point energy unless they say so. The slab is Mo30Si24, with its lowest 21 atoms held, in a cell of 1.01 nm² by 22.5 Å, with a dipole correction. Its k-mesh is 2×2 shifted for structures and 3×3 for energies, which are extrapolated from a Gaussian smearing of 0.2 eV. Each energy had a search for lower electronic states. rev-vdW-DF2's also tested for a magnet, and the other methods have spin only where it found one. Wavenumbers are with the slab held still, so by the reduced mass the stretch of a bond to one of its atoms is too low, by up to about half where that atom is much the lighter. Reactants and products are each at their lowest found, and apart, from runs that aren't among those timed here. For a metal complex that any cycle doses, a whole silane, H2, O2, O3 and N2O, that is only among the forms in which it lands from the gas. Free molecules and solids were relaxed in rev-vdW-DF2 too, in cells and meshes of their own, and each method has one cutoff for them and the slab. Atoms count as bonded within 1.22 times the sum of their covalent radii plus 0.1 Å, and hollows of different stacking aren't told apart.", "search": "The learned potential PET-MAD began 18 scans and 40 guesses with the bonds half made, and refined the lowest, which it also tried at 24 other places. Another learned potential climbed from 32 copies of the lowest tops. DFT tried 1 of the lowest paths, and a lower one may exist. Moves between sites and conformers are taken to be faster than the step. One calculator jumped between all these structures, which is the likely cause of any warning on its trajectory's energy.", "known_errors": ["Against 15 barriers of small molecules on Ru, Rh, Ir and NiAl, derived from measurements (three are those of functionals that match molecular beams, one of them RPBE), the mean absolute error was 0.41 eV (46% of the mean size) in rev-vdW-DF2, 0.50 (55%) in r²SCAN+rVV10, 0.35 (39%) in optB88-vdW and 0.16 (18%) in RPBE. On average rev-vdW-DF2 put the 7 from the gas 0.56 eV (77%) too low, the 5 splittings on the surface 0.29 eV (31%) too low and the 3 recombinations 0.28 eV (22%) too high. In rev-vdW-DF2, 29 differences between them of over 0.2 eV (0.87 on average) were 58% off, and 86% had the right sign. So rev-vdW-DF2 missed our pass mark (0.2 eV and 25%, with differences under 50% off and 85% right in sign). RPBE met it. Trends between faces are barely tested. No measured case had a halogen, a precursor or a large ligand, or was on Mo or a silicide.", "A random 162 steps were searched again on PET-MAD alone, about three times as hard and from another seed. In rev-vdW-DF2 its top was over 0.1 eV lower (about 14% of a typical barrier) in 24, and that much higher in 11. Only 10 of the lower ones were converged saddles that lead to the products, and those were at most 0.5 eV lower.", "As a test of the program alone, VASP made r²SCAN+rVV10 single points on the same structures for 1099 steps of smaller fragments without spin. Its barriers differed from our DFT code's by a mean 0.004 eV (0.6% of their mean size), and by at most 0.03."], "outcome": "The top is a saddle that was converged on DFT's forces, with a negative curvature along its mode. DFT relaxations from its two sides gave the structures before and after it. Those could stop at 0.05 eV/Å, so either may be a shelf and no true minimum.", "top_above_the_reactants_eV": {"rev-vdW-DF2": 0.0, "r²SCAN+rVV10": 0.01, "optB88-vdW": 0.0, "RPBE": 0.0, "range": "0.01 eV, of values near zero (0.01 eV without RPBE)"}, "top_above_the_free_molecule_eV": {"rev-vdW-DF2": -1.37, "r²SCAN+rVV10": -1.49, "optB88-vdW": -1.27, "RPBE": -0.47, "range": "1.02 eV, 89% of their mean size (0.22 eV without RPBE)", "signs": "agree"}, "reaction_energy_eV": {"rev-vdW-DF2": -0.76, "r²SCAN+rVV10": -0.76, "optB88-vdW": -0.81, "RPBE": -0.77, "range": "0.05 eV, 6% of their mean size (0.05 eV without RPBE)", "signs": "agree"}, "rates": {"about": "By transition-state theory, at kT/h over the highest in free energy of the top and the two sides, with no tunnelling, diffusion or count of equivalent paths. Where two fragments meet, a constant is per site, and is to be multiplied by both coverages. The adsorbate's atoms vibrate harmonically on a rigid slab, with imaginary modes and those under 50 cm⁻¹ raised to that, which understates the entropy of what is loosely bound.", "°C": [200, 300, 400], "forward": {"rev-vdW-DF2_zero_point_change_to_the_top_eV": -0.02, "rev-vdW-DF2_prefactor_over_the_top_at_300_°C_per_s": "1.9e+12", "log10_rate_constant_per_s": {"rev-vdW-DF2": [12.4, 12.4, 12.4], "r²SCAN+rVV10": [12.4, 12.4, 12.4], "optB88-vdW": [12.4, 12.4, 12.4], "RPBE": [12.5, 12.4, 12.4], "range": [0.1, 0.0, 0.0], "range_without_RPBE": [0.0, 0.0, 0.0]}}, "backward": {"rev-vdW-DF2_zero_point_change_to_the_top_eV": -0.03, "rev-vdW-DF2_prefactor_over_the_top_at_300_°C_per_s": "2.9e+12", "log10_rate_constant_per_s": {"rev-vdW-DF2": [4.6, 6.0, 7.0], "r²SCAN+rVV10": [4.6, 6.0, 7.0], "optB88-vdW": [4.0, 5.5, 6.6], "RPBE": [4.6, 6.0, 7.0], "range": [0.6, 0.5, 0.4], "range_without_RPBE": [0.6, 0.5, 0.4]}}, "from_the_gas": {"about": "Of an ideal gas that is trapped at every collision, and then either leaves or takes this step, on 15 sites a nm².", "collisions_per_site_and_s_at_10_Pa": [8000.0, 7300.0, 6700.0], "log10_chance_per_collision": {"rev-vdW-DF2": [0.0, 0.0, 0.0], "r²SCAN+rVV10": [0.0, 0.0, 0.0], "optB88-vdW": [0.0, 0.0, 0.0], "RPBE": [-0.1, -0.5, -0.9], "range": [0.1, 0.5, 0.9], "range_without_RPBE": [0.0, 0.0, 0.0]}}}, "in_rev-vdW-DF2": {"apart": {"SiH2Cl2*": "Si to 2 Mo; H to 1 Mo (×2)", "SiHCl2*": "Si to 2 Mo; H to 1 Mo", "H*": "H to 2 Mo"}, "along_the_path": {"before": {"eV_against_the_top_on_the_structures_mesh": 0.0, "parting_Si2–H3_Å": 1.71, "bonded": "Si to 2 Mo; H to 1 Mo (×2)"}, "top": {"eV_against_the_top_on_the_structures_mesh": 0.0, "parting_Si2–H3_Å": 1.81, "bonded": "Si to 2 Mo; H to 1 Mo (×2)"}, "after": {"eV_against_the_top_on_the_structures_mesh": -0.02, "parting_Si2–H3_Å": 2.19, "bonded": "Si to 2 Mo; H to 1 Mo and 1 Si; H to 1 Mo"}}, "at_the_top": {"bonds_to_the_slab_Å": {"Si2–Mo(s)": [2.47, 2.58], "H3–Mo(s)": [1.78], "H4–Mo(s)": [1.8]}, "own_bonds_Å": {"Cl1–Si2": 2.08, "Si2–H3": 1.81, "Si2–H4": 1.66, "Si2–Cl5": 2.08}, "bader_charge_e": -0.48, "bader_charges_e": {"Cl1": -0.73, "Si2": 1.86, "H3": -0.35, "H4": -0.52, "Cl5": -0.73}, "work_function_eV": {"clean": 4.92, "with_it": 5.14}, "d_band_centre_of_the_bonded_atoms_when_clean_eV": -0.32, "largest_move_of_a_slab_atom_Å": 0.22, "wavenumbers_cm-1": "51i 38 71 121 132 183 239 416 443 505 518 710 1270 1575 1631", "structure_Å": "Cl1 0.00 0.00 2.56; Si2 -1.36 0.93 1.28; H3 -1.96 -0.72 0.83; H4 -0.51 2.32 0.97; Cl5 -2.72 1.83 2.57; Mo(s) -0.35 2.05 -0.81; Mo(s) -2.23 -0.07 -0.81"}}, "doubts": ["Some of these results are doubtful; see the notes after them."], "notes_on_the_results": {"doubts": ["On PET-MAD the molecule broke as it landed in 16 of 112 tries, so it probably also has a faster way to split than this one."]}, "run_times": ["a search for a fragment's poses with the learned potential PET-MAD (59 atoms): 661 s on 16 vCPUs (Intel Xeon).", "a search for a step's saddles with the learned potential PET-MAD (59 atoms): 700 s on 16 vCPUs (Intel Xeon).", "rev-vdW-DF2 search for a saddle and its ends in our DFT code, with the learned potential PET-MAD choosing the steps (59 atoms): 335 s on 16 vCPUs (AMD EPYC).", "rev-vdW-DF2 relaxation of a slab in our DFT code (54 atoms): 20 s on 16 vCPUs (AMD EPYC).", "rev-vdW-DF2 single point on a slab in our DFT code, with a search for lower electronic states, 3 runs (54 to 59 atoms): 14 to 130 s each on 16 vCPUs (AMD EPYC, Intel Xeon).", "r²SCAN+rVV10 single point on a slab in our DFT code, with a search for lower electronic states, 2 runs (54 to 59 atoms): 70 to 105 s each on 16 vCPUs (AMD EPYC, Intel Xeon).", "optB88-vdW single point on a slab in our DFT code, with a search for lower electronic states, 2 runs (54 to 59 atoms): 19 to 90 s each on 16 vCPUs (AMD EPYC, Intel Xeon).", "RPBE single point on a slab in our DFT code, with a search for lower electronic states, 2 runs (54 to 59 atoms): 16 to 39 s each on 16 vCPUs (AMD EPYC, Intel Xeon).", "searches for saddles and their ends with a learned potential, and not DFT (59 atoms): 21 s on one shared H100.", "rev-vdW-DF2 force constants of an adsorbate by finite differences in our DFT code (59 atoms): 736 s on 16 vCPUs (AMD EPYC)."]}